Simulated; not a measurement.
{"formula": "Yb7Au3", "space_group": "P6_3mc", "property": "plasma frequency and Fermi velocity", "method": {"name": "r²SCAN", "program": "The DFT code and BoltzTraP2 26.3.1", "known_error": "In our tests on 28 metals, its plasma frequencies missed the measured ones by 13% in the median and were mostly too high, most of all in the magnets Fe and FeSn, at 1.7 and 2.6 times the measured."}, "notes": ["BoltzTraP2 interpolated the bands from 96 irreducible k-points. The sums over the Fermi surface are at 300 K, without spin–orbit coupling. The plasma frequency is Drude's, unscreened. All electrons are taken to have one mean free path λ, which isn't calculated. Correlations that make electrons heavier are left out.", "The remaining notes are on the crystal's structure and ground state.", "r²SCAN binds trivalent Yb too weakly, by about 0.6 eV for each Yb atom beyond its usual error, and divalent YbCl₂ by 0.4, in our tests against measurement. It also puts Yb's filled 4f levels too high, which narrows the gap of a compound of divalent Yb or closes it."], "caution": "The crystal's structure or ground state is in some doubt; see the notes after the results.", "structure": {"cell": {"a": 10.128, "c": 6.401}, "sites": [["Yb", "2b", "1/3", "2/3", 0], ["Yb", "6c", 0.126, 0.874, 0.2009], ["Yb", "6c", 0.4605, 0.5395, 0.488], ["Au", "6c", 0.1897, 0.8103, 0.7662]], "relaxed_in": "r²SCAN", "starting_structure": "a calculated one from the Materials Project"}, "values": {"plasma_frequency_eV": 1.74, "rms_fermi_velocity_1e5_m_per_s": 1.96, "resistivity_times_mean_free_path_1e-16_ohm_m2": 34.0, "lowest_plasma_frequency_eV": 1.65, "highest_plasma_frequency_eV": 1.9, "resistivity_times_mean_free_path_along_best_axis_1e-16_ohm_m2": 28.0, "resistivity_times_mean_free_path_along_worst_axis_1e-16_ohm_m2": 38.0}, "ground_state": {"method": "r²SCAN", "program": "dft", "energy_above_hull_meV_per_atom": 0, "magnetic_order": "none"}, "notes_on_the_results": {"notes": ["The plasma frequency is 1.65 eV in the ab plane and 1.90 along c, with a root mean square of 1.74. On their own k-mesh, these sums have 0.86 states per eV and atom at the Fermi level.", "The resistivity times λ is 38.0 × 10⁻¹⁶ Ω m² in the ab plane and 28.0 along c, with a harmonic mean of 34.0.", "The remaining notes are on the crystal's structure and ground state.", "Spin–orbit coupling takes the ground state's density of states at the Fermi level from 0.83 to 2.20 per eV per atom. So large a change may come from a sharp peak, and is then unreliable."]}, "run_times": {"this_property": ["r²SCAN single point with band energies, 5 runs (20 atoms, 96 k-points): from 26 s (bands at 25 k-points) to 6.7 min (bands at 320 k-points) on 16 vCPUs, summing to 12 min.", "BoltzTraP2, band interpolation and Boltzmann transport, 3 runs (20 atoms): from 12 s (104 bands, 25 irreducible k-points) to 14 s (104 bands, 48 irreducible k-points) on 4 vCPUs (AMD EPYC), summing to 38 s.", "Together these used 3.2 vCPU-hours."]}}